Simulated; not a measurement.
{"fragment": "Si2H6", "formula": "Si2H6", "face": "Rh(100)", "about": "Part of a network of reactions for the thermal atomic layer deposition of Rh on itself. The slab was cut from the crystal at rev-vdW-DF2's lattice (a = 3.811 Å), and is 7.6 Å thick, with its lowest 60% of atoms held. In rev-vdW-DF2 its surface energy is 14% above that of the lowest face that was tried, (111). In rev-vdW-DF2's tests of this slab with Cl, CO and an adatom, a finer k-mesh than the energies' moved an energy of adsorption by up to 0.01 eV (0.6%), a wider cell (where the site was the same) by 0.007 eV (0.4%), and more held layers by 0.02 eV (1.1%), where the percentages are of those energies' mean size.", "method": "Plane-wave PAW DFT. rev-vdW-DF2 made the structures and vibrations, from starts that learned potentials proposed, and r²SCAN+rVV10, optB88-vdW and RPBE are single points on those structures. optB88-vdW is close kin to rev-vdW-DF2, so their agreement shows little, and RPBE has no dispersion, so it binds large fragments too weakly. A star marks what is adsorbed. Each fragment is alone in its cell on a clean face, where a film that grows is crowded and rough. Energies are electronic, with no zero-point energy unless they say so. The slab is Rh80, with its lowest 48 atoms held, in a cell of 1.16 nm² by 25 Å, with a dipole correction. Its k-mesh is 2×2 shifted for structures and 3×3 for energies, which are extrapolated from a Gaussian smearing of 0.2 eV. Each energy had a search for lower electronic states. rev-vdW-DF2's also tested for a magnet, and the other methods have spin only where it found one. Free molecules and solids were relaxed in rev-vdW-DF2 too, in cells and meshes of their own, and each method has one cutoff for them and the slab. Atoms count as bonded within 1.22 times the sum of their covalent radii plus 0.1 Å, and hollows of different stacking aren't told apart. Wavenumbers are with the slab held still, so by the reduced mass the stretch of a bond to one of its atoms is too low, by up to about half where that atom is much the lighter.", "search": "The learned potential PET-MAD relaxed 40 starts, which were made by bringing the free molecule down onto the face, so a form that lies behind a barrier isn't among them. Another learned potential relaxed 96 more starts. DFT relaxed 2 of the proposed structures.", "known_errors": ["Against 9 binding energies of H, O and small molecules on Ru, Rh and Ir, derived from measurements, the mean absolute error was 0.33 eV (29% of the mean size) in rev-vdW-DF2, 0.49 (43%) in r²SCAN+rVV10, 0.33 (29%) in optB88-vdW and 0.29 (25%) in RPBE. In rev-vdW-DF2, all of them were too strong. RPBE's error is mostly that of NH₃ and two alkanes, which it binds too weakly or not at all. In rev-vdW-DF2, 7 differences between them of over 0.2 eV (0.61 on average) were 25% off, and 100% had the right sign. So rev-vdW-DF2 missed our pass mark (0.2 eV and 25%, with differences under 50% off and 85% right in sign). Trends between faces are barely tested. No measured case had a halogen, a precursor or a large ligand, or was on Mo or a compound.", "A random 75 early fragments were searched again, about three times as hard and from another seed. In rev-vdW-DF2 that found a state over 0.1 eV lower (3% of a mean formation energy) in 6 of them, by at most 0.8 eV. The larger ones among them had had about 50 to 65 starts on PET-MAD, where later ones have 112."], "first_starts_that_became_something_else_on_PET-MAD": {"SiHSiH* + 4 H*": 23, "2 SiH* + 4 H*": 8, "SiH* + 5 H* + Si*": 4, "SiH3Si* + 3 H*": 4, "others": 1}, "outcome": "No minimum was found in which it stays whole. In rev-vdW-DF2 the lowest of its starts relaxed to SiHSiH* + 4 H*.", "run_times": ["a search for a fragment's poses with the learned potential PET-MAD (88 atoms): 241 s on 16 vCPUs (Intel Xeon).", "relaxations with a learned potential, and not DFT (88 atoms): 21 s on one shared H100.", "rev-vdW-DF2 relaxation of a slab, 3 runs (80 to 88 atoms): 67 to 853 s each on 16 vCPUs (AMD EPYC, Intel Xeon).", "rev-vdW-DF2 single point on a slab, with a search for lower electronic states, 2 runs (80 atoms): 36 to 509 s each on 16 vCPUs (AMD EPYC).", "r²SCAN+rVV10 single point on a slab, with a search for lower electronic states (80 atoms): 157 s on 16 vCPUs (AMD EPYC).", "optB88-vdW single point on a slab, with a search for lower electronic states (80 atoms): 129 s on 16 vCPUs (Intel Xeon).", "RPBE single point on a slab, with a search for lower electronic states (80 atoms): 153 s on 16 vCPUs (Intel Xeon)."]}